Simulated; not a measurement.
{"formula": "Na3MoO3N", "space_group": "Pmn2_1", "property": "Seebeck coefficient against doping and temperature", "of": {"carriers": "electrons"}, "method": {"name": "Boltzmann equation at a constant relaxation time, on r²SCAN's bands with spin–orbit coupling", "program": "The DFT code and BoltzTraP2 26.3.1", "known_error": "In our only tests with gaps over 1 eV in r²SCAN, on three oxides and TiCoSb, whose gaps reach 2.2 eV, it fell short of all 14 measured coefficients, typically by a third."}, "notes": ["BoltzTraP2 interpolated the bands from 123 k-points that symmetry leaves distinct, and misses further points near the edges by about 1 meV.", "Each mass is that of one parabolic band with as many electrons and the same conductivity or Seebeck coefficient.", "The values without an axis are for grains of all orientations side by side.", "While one sign of carrier conducts, the coefficient depends on how the relaxation time changes with energy, and not on its length. The second set of values has scattering in proportion to the density of states, which in doped crystals missed measurements by more, nearly always falling short, and sometimes had the wrong sign.", "Doping only moves the Fermi level in the static crystal's bands, which is crude at 10²¹ per cm³. Phonon drag and polarons are left out, and whether the crystal can be so doped or so heated isn't calculated.", "The remaining notes are on the crystal's structure and ground state.", "In a wide-gap oxide of Ti, V, Nb, Ta, Mo or W, the gap in r²SCAN is typically 0 to 15% below the measured edge of absorption, by our tests."], "caution": "Some of these results are doubtful; see the notes after them.", "values": {"net_doping_per_cm3": [1e+18, 1e+19, 1e+20, 1e+21], "seebeck_coefficient_microvolt_per_K": {"300 K": [-672, -476, -290, -137], "600 K": [-783, -585, -388, -197], "900 K": [-825, -626, -428, -231]}, "seebeck_coefficient_with_scattering_by_density_of_states_microvolt_per_K": {"300 K": [-522, -325, -141, -33], "600 K": [-671, -474, -278, -106], "900 K": [-757, -559, -362, -179]}, "seebeck_coefficient_by_axis_microvolt_per_K": {"a": {"300 K": [-652, -456, -272, -129], "600 K": [-780, -581, -385, -198], "900 K": [-827, -628, -430, -235]}, "b": {"300 K": [-684, -488, -300, -138], "600 K": [-782, -583, -386, -192], "900 K": [-819, -620, -422, -224]}, "c": {"300 K": [-680, -483, -297, -144], "600 K": [-789, -591, -393, -202], "900 K": [-829, -630, -432, -235]}}, "conductivity_over_relaxation_time_1e18_per_ohm_m_s": {"300 K": [0.011, 0.11, 1.0, 7.7], "600 K": [0.006, 0.06, 0.59, 5.2], "900 K": [0.004, 0.04, 0.39, 3.6]}, "conductivity_over_relaxation_time_by_axis_1e18_per_ohm_m_s": {"a": {"300 K": [0.011, 0.11, 0.97, 6.7], "600 K": [0.0054, 0.054, 0.53, 4.6], "900 K": [0.0036, 0.036, 0.35, 3.3]}, "b": {"300 K": [0.011, 0.11, 1.1, 8.7], "600 K": [0.0065, 0.065, 0.64, 5.7], "900 K": [0.0042, 0.042, 0.42, 3.8]}, "c": {"300 K": [0.01, 0.1, 0.98, 7.8], "600 K": [0.0062, 0.061, 0.61, 5.4], "900 K": [0.0042, 0.042, 0.41, 3.8]}}, "fermi_level_above_the_conduction_band_bottom_eV": {"300 K": [-0.12, -0.06, 0.0, 0.08], "600 K": [-0.34, -0.22, -0.1, 0.03], "900 K": [-0.58, -0.41, -0.23, -0.04]}, "conductivity_mass_in_electron_masses": {"300 K": [2.6, 2.6, 2.8, 3.6], "600 K": [4.7, 4.7, 4.8, 5.4], "900 K": [7.1, 7.1, 7.2, 7.8]}, "seebeck_mass_in_electron_masses": {"300 K": [4.0, 4.0, 4.4, 5.4], "600 K": [4.7, 4.7, 4.7, 4.7], "900 K": [4.3, 4.3, 4.3, 4.2]}, "highest_power_factor_over_relaxation_time_1e10_W_per_m_K2_s": {"300 K": 15, "600 K": 20, "900 K": 19}, "doping_at_that_power_factor_per_cm3": {"300 K": 9e+20, "600 K": 1e+21, "900 K": 1e+21}, "seebeck_coefficient_at_that_power_factor_microvolt_per_K": {"300 K": -147, "600 K": -197, "900 K": -231}, "gap_of_these_bands_eV": 4.16}, "structure": {"cell": {"a": 7.281, "b": 6.204, "c": 5.554}, "sites": [["Na", "2a", 0, 0.1697, 0], ["Na", "4b", 0.2433, 0.329, 0.4977], ["Mo", "2a", 0, 0.8282, 0.4869], ["O", "2a", 0, 0.1101, 0.585], ["O", "4b", 0.208, 0.6875, 0.5868], ["N", "2a", 0, 0.8251, 0.1758]], "relaxed_in": "r²SCAN", "starting_structure": "a measured one from the Crystallography Open Database"}, "ground_state": {"method": "r²SCAN", "program": "dft", "energy_above_hull_meV_per_atom": 0, "magnetic_order": "none"}, "notes_on_the_results": {"notes": ["The bands have a gap of 4.16 eV, against a gap of 4.16 eV without spin–orbit coupling.", "Within 0.3 eV of their bottom, the conduction bands have minima at Γ (one valley), at a point near k = (0, 0.5, 0.4) (one valley, 0.04 eV higher), at the zone-boundary point k = (0, 0.5, 0.5) (one valley, 0.06 eV higher), at the zone-boundary point k = (0.5, 0, 0.5) (one valley, shared by 2 bands, 0.14 eV higher) and further off at other points. Here k is in the reciprocal axes of the conventional cell. Valleys with a barrier of under 15 meV between them count as one.", "The highest power factor is sought among the dopings of 10¹⁷ to 10²¹ per cm³ that give the coefficient the carriers' own sign, and leave the Fermi level within 0.5 eV of the gap. At 600 and 900 K it is still rising at one of those limits."]}, "run_times": {"this_property": ["r²SCAN+SOC single point with band energies, 2 runs (16 atoms, 36 k-points): 19 s (bands at 39 k-points) and 42 s (bands at 116 k-points) on 16 vCPUs (AMD EPYC).", "BoltzTraP2, band interpolation and Boltzmann transport (16 atoms, 28 bands, 123 irreducible k-points): 12 s on 4 vCPUs (AMD EPYC).", "BoltzTraP2, band interpolation and search for valleys (16 atoms, 28 bands, 123 irreducible k-points): 4 s on 4 vCPUs (AMD EPYC).", "Together these used 17 vCPU-minutes."]}}